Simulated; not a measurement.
{"formula": "MnCo2Zn2", "space_group": "R-3m", "property": "optical response and colour of a metal", "method": {"name": "r²SCAN", "program": "dft", "known_error": "In our tests on 21 metals, its reflectance near 633 nm missed the measured one by 4 percentage points in the median, but by 19 to 28 in copper, TiN and AuAl₂, and in an earlier test by 38 in VN."}, "notes": ["The spectrum is that of independent particles, without local fields or spin–orbit coupling. The free electrons' damping isn't calculated, but taken as 0.1 eV. The transitions between bands are smeared by 0.1 eV, and their lifetimes, which would smooth peaks and dips, are left out.", "A reflectance is a flat surface's at normal incidence, and the colour is that of its mirror reflection in daylight. They and ε are means over polarisations. The film is free-standing and has that mean ε, and the sunlight is AM1.5G. The sphere is far smaller than the wavelength, and a value for a range is a mean over photon energy. The dip is the lowest clear local minimum from 390 to 750 nm, and its place is only rough.", "These are the figures of the magnetic order that is given, and can change much with that order. The plasma energy and colour can be far off if the moments are false.", "The lowest plasmon is taken as the first energy at which ε₁ rises through zero with an ε₂ under 2, or under 5 if that zero is sharp. The strongest peak of energy loss can lie far higher. Over 8 eV ε₁ often grazes zero, so the plasmon can be many eV wide, and another zero could have counted. Its energy hasn't been tested against measurement.", "The remaining notes are on the crystal's structure and ground state.", "r²SCAN puts the magnetic metals Cr, Fe and Co too low in energy beside many of their compounds, so one that has been made can seem unstable, most of all where that element is among its competing phases.", "r²SCAN can give a metal moments that are too large, or that the real one lacks, and can choose the wrong order."], "values": {"unscreened_plasma_energy_of_free_electrons_eV": 6.05, "least_unscreened_plasma_energy_over_polarisations_eV": 5.69, "polarisation_of_plasmon_and_onset": "none, as they are those of the mean ε", "lowest_plasmon_eV": 14.61, "interband_onset_eV": null, "reflectance_percent": {"450 nm": 52, "550 nm": 49, "633 nm": 47, "650 nm": 47}, "permittivity_at_633_nm": {"ε1": 2.6, "ε2": 16}, "dip_in_reflectance": {"wavelength_nm": 520, "reflectance_percent": 46}, "interband_ε2": {"0.5 eV": 26, "0.75 eV": 14, "1 eV": 14, "1.25 eV": 14, "1.5 eV": 16, "2 eV": 16, "3 eV": 13, "5 eV": 6.8}, "colour_CIELAB": {"L*": 75, "a*": 2, "b*": -2, "C*": 3}, "sunlight_absorbed_by_an_opaque_piece_percent": 41, "daylight_through_a_10_nm_film_percent": 29, "width_of_hyperbolic_range_eV": 0.0, "absorption_of_a_small_sphere_in_water_um2_per_um3": {"400 to 700 nm": 16, "700 to 1350 nm": 8.0}, "mean_interband_ε2_from_800_to_2500_nm": 15}, "structure": {"cell": {"a": 4.097, "c": 12.625}, "sites": [["Mn", "3a", 0, 0, 0], ["Co", "6c", 0, 0, 0.4041], ["Zn", "6c", 0, 0, 0.208]], "relaxed_in": "r²SCAN", "starting_structure": "a calculated one from the Alexandria database"}, "ground_state": {"method": "r²SCAN", "program": "dft", "energy_above_hull_meV_per_atom": 52, "magnetic_order": "ferromagnetic"}, "notes_on_the_results": {"notes": ["The free electrons' plasma energy is 6.05 eV (6.2 across c and 5.7 along c). The mean ε₁ first rises through zero at 1.77 eV, but with an ε₂ of 13 that is too damped to count as a plasmon. The lowest zero that is sharp, or has little loss, is the plasmon at 14.61 eV.", "Up to 8 eV, the mean ε₂ of the transitions between bands has a local peak of 18 at 2.7 eV. It is already over 1 at 0.3 eV, the lowest energy that is looked at, so no onset is given. A clear window, in which it stays under 1 just above the plasmon, is looked for only where the plasmon lies under 5 eV.", "At 633 nm, depending on the polarisation, it reflects 46% across c and 51% along c, a contrast of 5 points.", "The absorption of a small sphere of it in water has no strong, clear peak between 0.5 and 5 eV, but rises to 71 μm² per μm³ by 5 eV. The sphere's plasmon needs ε₁ near −3.5 and a small ε₂.", "From 2.07 eV to 2.59 eV, ε₁ is negative for one polarisation and positive for another, and that is the widest of several such stretches. But to count as hyperbolic it has to be larger in size than ε₂ in both, and no such range is 0.05 eV wide. Within that stretch it comes nearest at 2.32 eV, where ε is 2.2 + 13i across c and −2.3 + 15i along c."]}, "run_times": {"this_property": ["r²SCAN single point with independent-particle optics (5 atoms, 1,600 k-points, 78 bands, k·p interpolation between the k-points, spin-polarised): 2.0 min on 4 vCPUs (AMD EPYC)."]}}